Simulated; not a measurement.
{"formula": "BaSr2TiO5", "space_group": "Immm", "property": "effective masses", "method": {"name": "r²SCAN without spin–orbit coupling or phonons, as the bare bands' conductivity masses, averaged over each edge's carriers at 300 K", "program": "The DFT code and BoltzTraP2 26.3.1", "known_error": "In our tests against HSE06 with spin–orbit coupling, r²SCAN's mean masses were 8% off for the electrons of 12 semiconductors and 13% off for the holes of nine, which were mostly too light."}, "notes": ["A carrier's mass is the harmonic mean over directions.", "The distance to the next band is the least at one k-point, among the states within 0.1 eV of the edge.", "The remaining notes are on the crystal's structure and ground state.", "In a wide-gap oxide of Ti, V, Nb, Ta, Mo or W, the gap in r²SCAN is typically 0 to 15% below the measured edge of absorption, by our tests."], "values": {"electron_mass_mₑ": 2.4, "electron_masses_by_direction_mₑ": {"along a": 1.4, "along c": 3.4, "along b": 3.5}, "electron_density_of_states_mass_mₑ": 2.3, "effective_density_of_conduction_states_at_300_K_per_cm3": 8.5e+19, "conduction_bottom_at": "Γ", "distance_to_the_next_conduction_band_eV": 0.05, "hole_mass_mₑ": 2.2, "hole_masses_by_direction_mₑ": {"along b": 0.85, "along a": 7.8, "along c": 13}, "hole_density_of_states_mass_mₑ": 3.6, "effective_density_of_valence_states_at_300_K_per_cm3": 1.7e+20, "valence_top_at": "Γ", "distance_to_the_next_valence_band_eV": 0.0}, "structure": {"cell": {"a": 3.878, "b": 5.987, "c": 11.74}, "sites": [["Ba", "2a", 0, 0, 0], ["Sr", "4j", 0.5, 0, 0.2863], ["Ti", "2c", 0.5, 0.5, 0], ["O", "2d", 0.5, 0, 0.5], ["O", "8l", 0, 0.2309, 0.376]], "relaxed_in": "r²SCAN", "starting_structure": "a calculated one from the Alexandria database"}, "ground_state": {"method": "r²SCAN", "program": "dft", "energy_above_hull_meV_per_atom": 29, "magnetic_order": "none"}, "run_times": {"this_property": ["r²SCAN single point with band energies, 2 runs (9 atoms, 64 k-points): 11 s (bands at 77 k-points) and 16 s (bands at 69 k-points) on 4 vCPUs (AMD EPYC).", "r²SCAN single point with band energies, 4 runs (9 atoms, 64 k-points): from 11 s (bands at 281 k-points) to 15 s (bands at 320 k-points) on 16 vCPUs (AMD EPYC), summing to 51 s.", "BoltzTraP2, band interpolation and Boltzmann transport (9 atoms, 7 bands, 645 irreducible k-points): 27 s on 4 vCPUs (AMD EPYC).", "Together these used 17 vCPU-minutes."]}}